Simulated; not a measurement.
{"formula": "Ba3Hf2O7", "space_group": "I4/mmm", "property": "point defect", "of": {"defect": "Fe on Hf's site"}, "method": {"name": "r²SCAN supercell at one k-point, searched from several starting structures in PBEsol, corrected for its size, and set against HSE06's band edges", "program": "VASP 6.6.1, with our DFT code for the band edges and the permittivity, and pydefect 0.10.1 for the correction", "known_error": "Twenty-nine levels of Ti to Cu, nearly all in tetrahedral semiconductors, were 0.2 eV from measured ones on average, but both in gaps of over 3.5 eV were 0.8 too high; formation energies were 0.5 eV off for Schottky and Frenkel pairs, nearly all in halides, and a like calculation of neutral oxygen vacancies was 0.8 eV off."}, "notes": ["Charges from +2 to −4 were calculated, in a supercell of 108 atoms whose images lie 12.5 Å apart. There, at one mean-value k-point, away from Γ, VASP relaxed 36 defect structures with PBEsol, and then, with r²SCAN, the best at each charge that the defect held. A relaxation stops, often at its first step in the second functional, once it is predicted to gain under 4 meV more in the first or 8 meV in the second, and that gain is counted. One that runs out of steps may have up to 50 meV left. The size correction (after Kumagai and Oba) uses a static permittivity of 22 to 34 by axis.", "The band edges are HSE06's, by our DFT code, 5.2 eV apart. Aligned by the mean electrostatic potential, HSE06's valence-band top lies 0.71 eV below r²SCAN's, and its conduction-band bottom 0.33 eV above r²SCAN's, whose gap is 4.14 eV with the supercell's settings. These values leave out spin–orbit coupling, which narrows the ground state's gap by 0.04 eV. Unless it is said below, a deep level stays put while those edges move, so its depth changes by that edge's shift.", "Only the nearest neighbours are listed, so longer bonds may be left out.", "The remaining notes are on the crystal's structure and ground state.", "The gap in r²SCAN is typically 20 to 30% too narrow, by our tests."], "caution": "Some of these results are doubtful; see the notes after them.", "values": {"stable_charges": null, "transition_levels": null}, "structure": {"cell": {"a": 4.174, "c": 21.815}, "sites": [["Ba", "2a", 0, 0, 0], ["Ba", "4e", 0, 0, 0.1861], ["Hf", "4e", 0, 0, 0.4032], ["O", "2b", 0, 0, 0.5], ["O", "4e", 0, 0, 0.3078], ["O", "8g", 0, 0.5, 0.0958]], "relaxed_in": "r²SCAN", "starting_structure": "a calculated one from the Materials Project"}, "ground_state": {"method": "r²SCAN", "program": "our DFT code", "energy_above_hull_meV_per_atom": 0, "magnetic_order": "none"}, "notes_on_the_results": {"notes": ["The defect's levels aren't settled, since at a charge of −4 a run didn't finish or didn't settle.", "The study goes on without counting those runs of the defect, so none of the numbers below is settled. That leaves no calculated state at a charge of −4, though one there may be stable. It may lie far lower, so any formation energy below may be far too high, and any charge beyond those that were calculated is a guess. As the Fermi level rises through the gap, the defect's charge goes from +1 to 0, then −1, then −2. (+1/0) lies 1.26 eV above the valence-band top and 3.93 eV below the conduction-band bottom. (0/−1) lies 1.72 eV above the valence-band top and 3.46 eV below the conduction-band bottom. (−1/−2) lies 3.77 eV above the valence-band top and 1.42 eV below the conduction-band bottom.", "At a charge of −2, with four unpaired electrons and 91% of the atoms' spin on one Fe, it has 6 O at 2.12 to 2.17 Å, where Hf had 6 O at 2.08 to 2.11 Å. At a charge of −1, with five unpaired electrons and 84% of the atoms' spin on one Fe, it has 6 O at 2.03 to 2.12 Å, where Hf had 6 O at 2.08 to 2.11 Å. At a charge of 0, with four unpaired electrons and 87% of the atoms' spin on one Fe, it has 6 O at 1.84 to 2.07 Å, where Hf had 6 O at 2.08 to 2.11 Å. At a charge of +1, with three unpaired electrons and 89% of the atoms' spin on one Fe, it has 6 O at 1.86 to 1.96 Å, where Hf had 6 O at 2.08 to 2.11 Å.", "Formation energy, not settled: 0.29 eV with the Fermi level in mid-gap (−0.10 eV at the valence-band top and −3.73 eV at the conduction-band bottom), under the conditions of growth that favour the defect most, with chemical potentials, counted from the elements at 0 K, of −2.26 eV for Fe and −9.15 eV for Hf, in equilibrium with solid Ba₄Hf₃O₁₀ from the Materials Project and solid Ba₂FeO₄ from the Materials Project. Where the energy is below zero, the defect would form until it had moved the Fermi level.", "At a charge of 0 the defect can capture an electron from the conduction-band bottom, which frees 3.46 eV. Its luminescence isn't settled, since its levels aren't, so these numbers are only for information. The atoms then move, by 1.9 amu^½ Å in mass-weighted distance, and give 1.08 eV to phonons, so the emission peaks at 2.38 eV. Of that relaxation, 0.31 eV is the correction for the cell's size, mostly for the ions' polarisation beyond it. The motion and its forces are only those within the cell. By the forces that set off that motion, the phonons' mean energy is 72 meV, and so the Huang–Rhys factor is 15. That makes the band 0.66 eV wide at half its height in the cold, and 0.70 eV at 300 K. The two states' parabolas cross 1.3 eV up, which is the classical barrier to capture without light. Any error in HSE06's gap passes into these energies.", "At a charge of +2 and −4 at least one starting structure didn't settle, or rearranged the whole cell, and is left out. Where Fe has a partly filled d or f shell, its levels are less sure, since r²SCAN misplaces such a shell."]}, "run_times": {"this_property": ["Our DFT code, r²SCAN single point (12 atoms, 64 k-points): 14 s on 4 vCPUs (AMD EPYC 7R43).", "Our DFT code, HSE06 single point with band energies (12 atoms, 25 k-points, bands at 5 k-points): 24 s on 16 vCPUs (AMD EPYC).", "Our DFT code, r²SCAN single point with band energies (12 atoms, 147 k-points, bands at 4 k-points): 14 s on 4 vCPUs (Intel Xeon Platinum 8488C).", "Our DFT code, r²SCAN DFPT Γ-point phonons, permittivity and Born charges with their ground state (12 atoms, 64 k-points, further k-points of its own for the field's response): 27 s on 16 vCPUs (Intel Xeon).", "pydefect, finite-size charge corrections, 37 runs: 2 to 4 s each on 4 vCPUs, summing to 96 s.", "Its runs, timed or not, include those on the perfect crystal, and any on an element, but not those behind its hull of competing phases."]}}